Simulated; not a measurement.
{"formula": "V12Fe3Co", "space_group": "Pmmm", "property": "Bader charges", "method": {"name": "r²SCAN, with Bader's analysis of the density", "program": "our DFT code", "known_error": "In our tests on over 100 crystals, our DFT code's and VASP's mean charges of an element differed by 0.01 e in the median, and by about 0.3 e at most, in perchlorates, where our DFT code's match a calculation with all the electrons."}, "notes": ["A Bader charge is not an oxidation state: in a salt it's usually smaller, and in an alloy it also counts how the atoms share the space.", "Our own script averages the atoms' charges, and gives any maximum of the density on a bond between two like atoms of a non-metal or metalloid to those atoms.", "Electrons between the atoms, as in an electride, count as an atom's unless the density has a maximum there.", "The remaining notes are on the crystal's structure and ground state.", "r²SCAN puts the magnetic metals Cr, Fe and Co too low in energy beside many of their compounds, so one that has been made can seem unstable, most of all where that element is among its competing phases.", "r²SCAN can give a metal moments that are too large, or that the real one lacks, and can choose the wrong order."], "structure": {"cell": {"a": 4.632, "b": 4.632, "c": 9.268}, "sites": [["V", "2i", 0.25, 0, 0], ["V", "2j", 0.2498, 0, 0.5], ["V", "2r", 0, 0.5, 0.126], ["V", "2r", 0, 0.5, 0.3757], ["V", "4v", 0.5, 0.2494, 0.2505], ["Fe", "1f", 0.5, 0.5, 0], ["Fe", "2q", 0, 0, 0.2509], ["Co", "1h", 0.5, 0.5, 0.5]], "relaxed_in": "r²SCAN", "starting_structure": "a guess, made by putting other elements into another crystal's structure, and relaxing or resizing it with learned potentials"}, "values": {"mean_charges_e": {"V": 0.5, "Fe": -1.47, "Co": -1.61}, "mean_basin_volumes_Å3": {"V": 11.2, "Fe": 16.1, "Co": 16.2}}, "ground_state": {"method": "r²SCAN", "program": "our DFT code", "energy_above_hull_meV_per_atom": 10, "magnetic_order": "antiferromagnetic"}, "run_times": {"this_property": ["Our DFT code, r²SCAN single point with Bader charges (32 atoms, 224 k-points, spin-polarised): 2.1 min on 16 vCPUs (AMD EPYC)."]}}